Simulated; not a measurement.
{"subject": "a clean grain boundary", "material": "Al (fcc)", "boundary": "Σ65 (740)[001] symmetric tilt boundary", "method": "Plane-wave PAW DFT in our DFT code, at 0 K, without vibrations or spin–orbit coupling. The cell is a periodic bicrystal of 108 atoms, with two equivalent boundaries about 14 Å apart. r²SCAN relaxed its atoms (to 0.01 eV/Å, from a shaken start in place of the program's test for saddles) and its third vector, with the other two held at r²SCAN's bulk lattice. The boundary's energy is the bicrystal's excess over the perfect crystal, on the same k-points in the plane. The work of separation is the energy to part one boundary into two faces in the same repeat, so it has no plastic work and no larger reconstruction. The faces are as the cut leaves them, and may keep part of the boundary. r²SCAN relaxed the faces on a coarser mesh, and their energy is on the bicrystal's. The values in PBEsol and RPBE are single points on r²SCAN's structures, scaled evenly to each method's own bulk volume. The bicrystal's mesh has 90 k-points, a Gaussian smearing of 0.15 eV is extrapolated to none, and the smooth cutoff's middle is 450 eV in r²SCAN, 450 eV in PBEsol and 450 eV in RPBE. The search for lower electronic states was on for these energies.", "search": "Potentials only proposed the structures. 1,244 trials, many with annealing, varied the grains' slide and the boundary's number of atoms, in repeats of up to 2 coincidence cells. Most ran on the learned potential NEP89, and the learned potential PET-MAD ranked the best. The first two searches, which were independent, ended on the same energy. r²SCAN relaxed 6 candidates, and this is the lowest that ended soundly, or the simplest within 0.003 J/m² plus 0.7% of it. The cut is the weakest that the potential found among 89 flat and wavy ones, with the two weakest compared in r²SCAN.", "lab_check": "This sort missed its lab check, of clean boundaries in metals. The median of three of our higher-energy boundaries stood for a polycrystal. The energies were measured hot, and ours are at 0 K. Works of separation are unchecked.", "our_tests": "These are of samples from all our crystals. Of 62 boundaries searched again, about three times as long and from other seeds, 4 fell by 3 to 5% in energy and no other by over 1%. In 30, grains 1.7 times as thick changed the energy by 1.3% on average (at most 6.5%), and the excess volume by 0.03 Å (10% of its mean). Relaxing 13 again, with no symmetry and the program's own tolerances and test for saddles, left 12 within 0.5%, while one grain of the other transformed. On six, VASP's r²SCAN was within 3% of our DFT code's in the work of separation, and in the energy within 4%, or 0.003 J/m² for a twin of 0.02.", "geometry": {"relation": "The upper grain is the lower one turned by 180° about the boundary's normal.", "disorientation_deg": 30.5, "lower_grain's_directions": {"x": "[001]", "y": "[4-70]"}, "r²SCAN_lattice_constants_A": [3.995, 3.995, 3.995], "in_series": ["symmetric tilt about [001], at 59.5° (the tilt angle, which is 0° on (100))"]}, "boundary_energy_J_m2": {"r²SCAN": 0.665, "PBEsol": 0.569, "RPBE": 0.501}, "work_of_separation_J_m2": {"r²SCAN": 1.65, "PBEsol": 1.82, "RPBE": 1.37}, "agreement": "The methods agree on the sign of the boundary's energy, and span 25% of r²SCAN's value. The methods agree on the sign of the work of separation, and span 27% of r²SCAN's value.", "r²SCAN_form": {"about": "A bond joins atoms within 3.41 Å. An atom is disturbed if its nearest shells, of twelve or more atoms, lie, as a root mean square, over a tenth of the shortest bond from their places in either grain. A hole's radius is the distance from its middle to the nearest nucleus. Counts are for one boundary.", "excess_volume_A3_per_A2": 0.47, "repeat_in_coincidence_cells": 1, "repeat's_area_A2": 64.3, "the_boundary's_plane_is": "no mirror or glide plane", "disturbed_atoms_per_nm2": 28.0, "net_bonds_missing_per_nm2": 14.0, "bonds_cut_in_separation_per_nm2": 42.0, "shortest_distances_A": {"bicrystal": {"Al–Al": 2.53}, "bulk": {"Al–Al": 2.82}}, "roomiest_hole's_radius_A": {"bicrystal": 2.36, "bulk": 2.0}}, "r²SCAN_sites": {"about": "The 12 most disturbed of the boundary's unlike sites, and then the bulk's.", "columns": ["element", "height_over_the_boundary_A", "in_each_repeat", "bonds", "shortest_bond_A", "mean_bond_A", "voronoi_volume_A3"], "rows": [["Al", -0.46, 1, 12, 2.81, 2.96, 19.0], ["Al", -0.44, 1, 13, 2.87, 3.03, 19.4], ["Al", -0.38, 1, 10, 2.57, 2.78, 16.2], ["Al", 0.8, 1, 10, 2.53, 2.76, 15.9], ["Al", 0.88, 1, 13, 2.78, 3.01, 19.0], ["Al", 0.82, 1, 10, 2.57, 2.8, 16.9], ["Al", -1.74, 1, 10, 2.57, 2.81, 17.3], ["Al", -1.71, 1, 10, 2.53, 2.75, 16.1], ["Al", 2.16, 1, 10, 2.57, 2.77, 16.6], ["Al", -0.51, 1, 11, 2.76, 2.82, 16.9], ["Al", 0.97, 1, 11, 2.74, 2.84, 17.1], ["Al", -1.08, 1, 11, 2.76, 2.88, 18.0], ["Al", "bulk", null, 12, 2.82, 2.82, 15.9]]}, "r²SCAN_other_forms": [{"repeat_in_coincidence_cells": 2, "boundary_energy_J_m2": 0.682, "excess_volume_A3_per_A2": 0.44}, {"repeat_in_coincidence_cells": 2, "boundary_energy_J_m2": 0.695, "excess_volume_A3_per_A2": 0.45}], "r²SCAN_structure": {"about": "The relaxed bicrystal, in Cartesian Å. One boundary lies at z = 13.85, and the other at about 0.", "cell": [[3.995, 0.0, 0.0], [-1.997, 16.103, 0.0], [0.0, 0.0, 27.703]], "atoms": ["Al 3.00 2.52 0.80", "Al -1.00 14.10 0.82", "Al 3.00 5.46 0.88", "Al 1.00 9.66 0.97", "Al 1.00 0.73 1.44", "Al 1.00 12.34 1.57", "Al 3.00 7.93 2.16", "Al 1.00 3.57 2.27", "Al 1.00 15.11 2.43", "Al -1.00 10.68 2.66", "Al 1.00 6.20 2.93", "Al 3.00 1.74 3.31", "Al -1.00 13.35 3.44", "Al 1.00 8.93 3.75", "Al 3.00 4.50 3.97", "Al 1.00 0.01 4.19", "Al 1.00 11.65 4.41", "Al 3.00 7.17 4.79", "Al 1.00 2.75 4.99", "Al 1.00 14.37 5.15", "Al -1.00 9.92 5.45", "Al 1.00 5.46 5.74", "Al 3.00 1.00 5.97", "Al -1.00 12.64 6.16", "Al 1.00 8.17 6.49", "Al 3.00 3.73 6.74", "Al -1.00 15.38 6.91", "Al 1.00 10.90 7.18", "Al 3.00 6.43 7.52", "Al 1.00 2.00 7.73", "Al 1.00 13.63 7.88", "Al -1.00 9.17 8.20", "Al 1.00 4.71 8.52", "Al 3.00 0.27 8.68", "Al -1.00 11.88 8.91", "Al 1.00 7.42 9.25", "Al 3.00 3.00 9.47", "Al -1.00 14.65 9.57", "Al 1.00 10.15 9.95", "Al 3.00 5.67 10.30", "Al 1.00 1.24 10.47", "Al 1.00 12.88 10.58", "Al -1.00 8.44 10.92", "Al 1.00 3.97 11.35", "Al 1.00 15.63 11.42", "Al -1.00 11.15 11.67", "Al 1.00 6.62 12.01", "Al 3.00 2.20 12.11", "Al -1.00 13.90 12.14", "Al 1.00 9.52 12.77", "Al 1.00 12.22 13.34", "Al 1.00 0.32 13.39", "Al 3.00 4.76 13.41", "Al 3.00 7.75 13.48", "Al -1.00 13.59 14.65", "Al 3.00 2.00 14.67", "Al -1.00 10.65 14.73", "Al 1.00 6.44 14.82", "Al 1.00 15.38 15.30", "Al 1.00 3.77 15.42", "Al -1.00 8.18 16.01", "Al 1.00 12.53 16.12", "Al 1.00 0.99 16.28", "Al 3.00 5.42 16.51", "Al 1.00 9.90 16.78", "Al -1.00 14.37 17.16", "Al 3.00 2.75 17.29", "Al 1.00 7.17 17.60", "Al -1.00 11.61 17.82", "Al 1.00 16.09 18.04", "Al 1.00 4.46 18.26", "Al -1.00 8.93 18.64", "Al 1.00 13.35 18.85", "Al 1.00 1.73 19.01", "Al 3.00 6.18 19.30", "Al 1.00 10.65 19.60", "Al -1.00 15.10 19.82", "Al 3.00 3.47 20.01", "Al 1.00 7.93 20.34", "Al -1.00 12.37 20.59", "Al 3.00 0.73 20.76", "Al 1.00 5.20 21.03", "Al -1.00 9.67 21.37", "Al 1.00 14.10 21.58", "Al 1.00 2.48 21.73", "Al 3.00 6.94 22.05", "Al 1.00 11.39 22.37", "Al -1.00 15.84 22.53", "Al 3.00 4.22 22.76", "Al 1.00 8.68 23.10", "Al -1.00 13.10 23.32", "Al 3.00 1.45 23.42", "Al 1.00 5.95 23.80", "Al -1.00 10.43 24.15", "Al 1.00 14.86 24.32", "Al 1.00 3.22 24.43", "Al 3.00 7.66 24.77", "Al 1.00 12.13 25.21", "Al 1.00 0.48 25.28", "Al 3.00 4.96 25.53", "Al 1.00 9.48 25.86", "Al -1.00 13.90 25.96", "Al 3.00 2.20 25.99", "Al 1.00 6.59 26.63", "Al 1.00 3.89 27.19", "Al 1.00 15.78 27.24", "Al -1.00 11.35 27.26", "Al -1.00 8.35 27.33"]}, "run_times": ["search for the boundary's low forms, on the learned potential NEP89 (in LAMMPS) and the learned potential PET-MAD, 2 runs: 390 to 482 s each on 16 vCPUs (Intel Xeon).", "r²SCAN relaxation of the bulk, in our DFT code (1 atoms): 8 s on 16 vCPUs (AMD EPYC).", "r²SCAN relaxation of one form of the boundary, with single points of it and of the perfect crystal, in our DFT code, 3 runs (108 to 110 atoms): 90 to 139 s each on 16 vCPUs (AMD EPYC).", "r²SCAN relaxation of one form of the boundary, with single points of it and of the perfect crystal, in our DFT code, 3 runs (218 to 222 atoms): 133 to 208 s each on 32 vCPUs (AMD EPYC).", "r²SCAN single points of the bicrystal and the perfect crystal, in our DFT code, 3 runs (108 to 220 atoms): 130 to 265 s each on 32 vCPUs (AMD EPYC).", "search for the weakest cut, on the learned potential PET-MAD (108 atoms): 84 s on 16 vCPUs (AMD EPYC).", "r²SCAN relaxation and single point of the cleaved cell, in our DFT code, 2 runs (108 atoms): 146 to 179 s each on 32 vCPUs (AMD EPYC).", "PBEsol relaxation of the bulk, in our DFT code (1 atoms): 8 s on 16 vCPUs (AMD EPYC).", "PBEsol single points of the bicrystal and the perfect crystal, in our DFT code (108 atoms): 138 s on 16 vCPUs (AMD EPYC).", "PBEsol single point of the cleaved cell, in our DFT code (108 atoms): 169 s on 32 vCPUs (Intel Xeon).", "RPBE relaxation of the bulk, in our DFT code (1 atoms): 9 s on 16 vCPUs (AMD EPYC).", "RPBE single points of the bicrystal and the perfect crystal, in our DFT code (108 atoms): 147 s on 16 vCPUs (AMD EPYC).", "RPBE single point of the cleaved cell, in our DFT code (108 atoms): 104 s on 32 vCPUs (AMD EPYC)."]}